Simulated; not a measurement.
{"formula": "Mg3VAu12", "space_group": "P4/mmm", "property": "magnetic ground state among collinear orders", "method": {"name": "r²SCAN", "program": "dft", "known_error": "On metals of V to Ni other than oxides and halides in our tests, it told rightly whether a magnet has a net moment or is an antiferromagnet in 82 of 96, made strong magnets' net moments 14% too large on average, and gave moments to 13 of 22 that have no magnetic order. Its competing phases and elements may have used any of our builds. Put on one zero, their energies agreed within 0.13 meV per atom in nine of ten, but about one magnetic run in fifty ended in another state."}, "notes": ["The moments are spins alone, and a site's is that within a sphere whose radius is about 0.4 of its atom's shortest bond.", "The values with spin–orbit coupling rest on a further run, with no atom moved and the spins started along c. All the others leave it out.", "Plain r²SCAN's moments in the antiferromagnetic metals that we tested were about right where the measured ones are large, but 1 to 2 μB too high where those are about 2 μB or less. Plain r²SCAN also gives moments, small or large, to many metals that have no magnetic order."], "caution": "Some of these results are doubtful; see the notes after them.", "structure": {"cell": {"a": 4.111, "c": 16.355}, "sites": [["Mg", "1a", 0, 0, 0], ["Mg", "2g", 0, 0, 0.2509], ["V", "1b", 0, 0, 0.5], ["Au", "1c", 0.5, 0.5, 0], ["Au", "1d", 0.5, 0.5, 0.5], ["Au", "2h", 0.5, 0.5, 0.2513], ["Au", "4i", 0, 0.5, 0.1253], ["Au", "4i", 0, 0.5, 0.3765]], "relaxed_in": "r²SCAN", "starting_structure": "a calculated one from the Alexandria database"}, "values": {"magnetic_order": "antiferromagnetic", "kind_of_order_is_decided_in_this_method": true, "net_moment_μB_per_formula_unit": 0.0, "site_moments_μB": {"V": [2.7, -2.7]}, "with_spin_orbit": {"sizes_of_spin_moments_μB": {"V": 2.7}}, "without_it_on_the_same_k_points": {"sizes_of_spin_moments_μB": {"V": 2.73}}, "list_of_orders": [{"order": "the ground state's order (spins opposed in all of the V–V pairs at 4.12 Å and none at 16.26 Å)", "energy_meV_per_magnetic_atom": -68}, {"order": "spins opposed in all of the V–V pairs at 4.12 Å and all at 16.26 Å", "energy_meV_per_magnetic_atom": -67}, {"order": "spins opposed in none of the V–V pairs at 4.12 Å and all at 16.26 Å", "energy_meV_per_magnetic_atom": -13.8}, {"order": "parallel spins", "energy_meV_per_magnetic_atom": 0}]}, "ground_state": {"method": "r²SCAN", "program": "dft", "energy_above_hull_meV_per_atom": 53}, "notes_on_the_results": {"notes": ["By their coarse meshes of k-points, the list's energies can be several meV off.", "Spins are opposed in all of the V–V pairs at 4.11 Å and in none at 5.81 Å. The spins form alternating (110) layers, 2.9 Å apart.", "This is the lowest state found from seven collinear starts. The list's distances and energies, per V, are from rougher runs with fewer k-points, on the structure relaxed from parallel spins. With the two compared states relaxed and with the full k-points, this state lies 21 meV per V below parallel spins. The list leaves out further states, from +37 up.", "The list's differences are far larger than the final runs', so its states probably have other fillings of the orbitals, and those differences aren't couplings of the spins."]}}